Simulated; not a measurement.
{"material": "AlN/In₀.₀₆₂₅Al₀.₃₁₂₅Ga₀.₆₂₅N on AlN(0001)", "family": "junctions of wurtzite nitrides and oxides", "design": {"substrate": "AlN", "face": "0001", "first": "AlN", "second": "In0.0625Al0.3125Ga0.625N"}, "junction": "AlN/In₀.₀₆₂₅Al₀.₃₁₂₅Ga₀.₆₂₅N on AlN(0001)", "substrate": "AlN", "face": "0001", "method": "VASP. Each layer is strained to the substrate's lattice and relaxed in r²SCAN+rVV10. Its band edges are HSE06's, plus the shift that spin–orbit coupling gives the valence edge in r²SCAN. A superlattice of the two, relaxed in r²SCAN, lines them up. An alloy's conduction edge is the centre of its lowest unfolded valley.", "check_against_measurements": {"summary": "Against ten measured wurtzite junctions, all with GaN or ZnO as one side, changes in the barrier for holes were worse than predicting none. That comes from ScAlN on GaN, which missed a second-hand value (Jin et al., 2020, as quoted by Lonergan et al., 2026) by 0.79 eV. Our DFT code gives the same barrier within 0.01, and the cause is unchecked. Scandium was left out of these rules after that was seen. The other nine missed by 0.07 on average, where their measured barriers average only 0.11 and none is over 0.25, so they miss the bar too. Of four barriers for electrons, two came out at about half the measured value, and one at over twice it. Larger barriers are unchecked, and the gaps weren't scored.", "properties": {"barrier for electrons": {"bar": "missed, with only four measured junctions against the six needed, which were 0.18 eV off on barriers that average 0.33", "least_change_taken_as_resolved": "0.35 eV"}, "barrier for holes": {"bar": "missed, with an error in a change of 0.25 eV, or 0.09 without one junction with scandium, where predicting no change has 0.17 and the bar is half of that", "least_change_taken_as_resolved": "0.35 eV"}}, "failed": {"barrier for holes, counting one junction with scandium, which was then left out of the family": "an error in a change of 0.25 eV, against a bar of 0.09 and 0.17 for predicting no change"}}, "limits": "The atoms are at rest and the interfaces abrupt. Each layer is taken as coherent and uniform, whether or not it could be grown so. This method's gaps are mostly too small, by up to about 0.3 eV in cubic III–V compounds, 0.5 in cubic II–VI ones and 0.9 in ZnO, so it can close a narrow gap that is really open. On this polar face the layers' polarisation gives them fields. The barriers are the steps at the interfaces, without those. An alloy's small cell can split its top valence bands without any strain, which lifts its valence edge. The small cell also mixes the valleys, so the conduction edge can lie 0.3 eV above the cell's lowest level, and is then uncertain by about 0.1. The line-up is the mean over two cuts of the alloy's cell, of which the first is shown.", "definition": "A barrier is the step in energy that a carrier meets in passing from the first layer into the second, as the mean of the superlattice's two interfaces. For electrons it is the second layer's conduction edge less the first's, and for holes the first layer's valence edge less the second's.", "barriers_eV": {"HSE06": {"electrons": -1.321, "holes": -0.789}, "HSE06 with spin–orbit coupling": {"electrons": -1.321, "holes": -0.792}}, "alignment_as_calculated": "of type I, with both carriers in the second layer", "fields_along_0001_in_the_superlattices_layers_MV_per_cm": [6.4, -5.0], "first_layer": {"material": "AlN", "cell": "four atoms", "unstrained_a_by_Vegards_law_A": 3.102, "mean_strain_in_plane_percent": 0.0, "strain_along_growth_axis_percent": 0.0, "mean_tensile_stress_in_plane_GPa": 0.0, "mean_bond_lengths_A": {"Al–N": 1.888}, "band_gap_eV": {"HSE06": 5.637, "HSE06 with spin–orbit coupling": 5.636}, "HSE06_valleys_above_conduction_edge_eV": {"Γ": [-0.0], "U": [0.67, 0.67, 0.67], "K": [0.71], "M": [1.55, 1.55, 1.55]}, "r2SCAN_splitting_of_top_two_valence_bands_eV": 0.223, "structure_before_relaxing": {"cell_A": [[3.102, 0.0, 0.0], [-1.551, 2.686, 0.0], [0.0, 0.0, 4.97]], "symbols": ["Al", "N", "Al", "N"], "positions_A": [[-0.0, 1.791, 1.242], [-0.0, 1.791, 3.106], [1.551, 0.895, 3.728], [1.551, 0.895, 0.621]]}, "structure_after_relaxing": {"cell_A": [[3.102, 0.0, 0.0], [-1.551, 2.686, 0.0], [0.0, 0.0, 4.97]], "symbols": ["Al", "N", "Al", "N"], "positions_A": [[0.0, 1.791, 1.226], [-0.0, 1.791, 3.123], [1.551, 0.895, 3.711], [1.551, 0.895, 0.638]]}}, "second_layer": {"material": "In0.0625Al0.3125Ga0.625N", "cell": "one special quasirandom structure of 32 atoms", "unstrained_a_by_Vegards_law_A": 3.179, "mean_strain_in_plane_percent": -2.42, "strain_along_growth_axis_percent": 1.51, "mean_tensile_stress_in_plane_GPa": -11.5, "mean_bond_lengths_A": {"Al–N": 1.88, "Ga–N": 1.927, "In–N": 2.068}, "band_gap_eV": {"HSE06": 3.526, "HSE06 with spin–orbit coupling": 3.523}, "HSE06_valleys_above_conduction_edge_eV": {"Γ": [0.0], "U": [1.69, 1.69, 1.71], "K": [2.17], "M": [2.84, 2.84, 2.82]}, "r2SCAN_splitting_of_top_two_valence_bands_by_strain_and_the_cells_low_symmetry_eV": 0.034, "structure_before_relaxing": {"cell_A": [[6.204, 0.0, 0.0], [-3.102, 5.373, 0.0], [0.0, 0.0, 10.449]], "symbols": ["Al", "N", "Ga", "N", "Al", "N", "Ga", "N", "Ga", "N", "Ga", "N", "Al", "N", "Ga", "N", "Ga", "N", "In", "N", "Ga", "N", "Al", "N", "Ga", "N", "Ga", "N", "Al", "N", "Ga", "N"], "positions_A": [[-0.0, 1.791, 1.306], [-0.0, 1.791, 3.265], [1.551, 0.895, 3.918], [1.551, 0.895, 0.653], [-0.0, 1.791, 6.53], [-0.0, 1.791, 8.489], [1.551, 0.895, 9.143], [1.551, 0.895, 5.877], [-1.551, 4.477, 1.306], [-1.551, 4.477, 3.265], [-0.0, 3.582, 3.918], [-0.0, 3.582, 0.653], [-1.551, 4.477, 6.53], [-1.551, 4.477, 8.489], [-0.0, 3.582, 9.143], [-0.0, 3.582, 5.877], [3.102, 1.791, 1.306], [3.102, 1.791, 3.265], [4.653, 0.895, 3.918], [4.653, 0.895, 0.653], [3.102, 1.791, 6.53], [3.102, 1.791, 8.489], [4.653, 0.895, 9.143], [4.653, 0.895, 5.877], [1.551, 4.477, 1.306], [1.551, 4.477, 3.265], [3.102, 3.582, 3.918], [3.102, 3.582, 0.653], [1.551, 4.477, 6.53], [1.551, 4.477, 8.489], [3.102, 3.582, 9.143], [3.102, 3.582, 5.877]]}, "structure_after_relaxing": {"cell_A": [[6.204, 0.0, 0.0], [-3.102, 5.373, 0.0], [0.0, 0.0, 10.451]], "symbols": ["Al", "N", "Ga", "N", "Al", "N", "Ga", "N", "Ga", "N", "Ga", "N", "Al", "N", "Ga", "N", "Ga", "N", "In", "N", "Ga", "N", "Al", "N", "Ga", "N", "Ga", "N", "Al", "N", "Ga", "N"], "positions_A": [[0.005, 1.795, 1.259], [0.084, 1.845, 3.128], [1.539, 0.912, 3.926], [1.517, 0.9, 0.638], [0.012, 1.799, 6.592], [-0.022, 1.776, 8.471], [1.544, 0.883, 9.152], [1.51, 0.885, 5.901], [-1.546, 4.477, 1.324], [-1.549, 4.476, 3.28], [0.01, 3.567, 3.938], [-0.01, 3.55, 0.626], [-1.55, 4.478, 6.519], [-1.547, 4.479, 8.406], [-0.007, 3.583, 9.138], [0.006, 3.574, 5.927], [3.1, 1.792, 1.268], [3.017, 1.841, 3.197], [4.665, 0.903, 3.993], [4.691, 0.913, 0.59], [3.082, 1.798, 6.599], [3.129, 1.772, 8.535], [4.665, 0.891, 9.133], [4.686, 0.876, 6.085], [1.548, 4.472, 1.27], [1.547, 4.38, 3.193], [3.09, 3.58, 3.941], [3.115, 3.591, 0.617], [1.547, 4.461, 6.591], [1.55, 4.505, 8.475], [3.112, 3.593, 9.14], [3.092, 3.617, 5.912]]}}, "superlattice_before_relaxing": {"cell_A": [[6.204, 0.0, 0.0], [-3.102, 5.373, 0.0], [0.0, 0.0, 30.587]], "symbols": ["Al", "N", "Al", "N", "Al", "N", "Al", "N", "Al", "N", "Al", "N", "Al", "N", "Al", "N", "Al", "N", "Al", "N", "Al", "N", "Al", "N", "Al", "N", "Al", "N", "Al", "N", "Al", "N", "Al", "N", "Al", "N", "Al", "N", "Al", "N", "Al", "N", "Al", "N", "Al", "N", "Al", "N", "Al", "N", "Ga", "N", "Al", "N", "Ga", "N", "Ga", "N", "Ga", "N", "Al", "N", "Ga", "N", "Ga", "N", "In", "N", "Ga", "N", "Al", "N", "Ga", "N", "Ga", "N", "Al", "N", "Ga", "N", "Al", "N", "Ga", "N", "Ga", "N", "Ga", "N", "Ga", "N", "In", "N", "Ga", "N", "Ga", "N"], "positions_A": [[-0.0, 1.791, 1.226], [-0.0, 1.791, 3.123], [1.551, 0.895, 3.711], [1.551, 0.895, 0.638], [-0.0, 1.791, 6.196], [-0.0, 1.791, 8.093], [1.551, 0.895, 8.681], [1.551, 0.895, 5.608], [-0.0, 1.791, 11.166], [-0.0, 1.791, 13.063], [1.551, 0.895, 13.651], [1.551, 0.895, 10.578], [-1.551, 4.477, 1.226], [-1.551, 4.477, 3.123], [-0.0, 3.582, 3.711], [-0.0, 3.582, 0.638], [-1.551, 4.477, 6.196], [-1.551, 4.477, 8.093], [-0.0, 3.582, 8.681], [-0.0, 3.582, 5.608], [-1.551, 4.477, 11.166], [-1.551, 4.477, 13.063], [-0.0, 3.582, 13.651], [-0.0, 3.582, 10.578], [3.102, 1.791, 1.226], [3.102, 1.791, 3.123], [4.653, 0.895, 3.711], [4.653, 0.895, 0.638], [3.102, 1.791, 6.196], [3.102, 1.791, 8.093], [4.653, 0.895, 8.681], [4.653, 0.895, 5.608], [3.102, 1.791, 11.166], [3.102, 1.791, 13.063], [4.653, 0.895, 13.651], [4.653, 0.895, 10.578], [1.551, 4.477, 1.226], [1.551, 4.477, 3.123], [3.102, 3.582, 3.711], [3.102, 3.582, 0.638], [1.551, 4.477, 6.196], [1.551, 4.477, 8.093], [3.102, 3.582, 8.681], [3.102, 3.582, 5.608], [1.551, 4.477, 11.166], [1.551, 4.477, 13.063], [3.102, 3.582, 13.651], [3.102, 3.582, 10.578], [0.005, 1.795, 16.169], [0.084, 1.845, 18.038], [1.539, 0.912, 18.836], [1.517, 0.9, 15.549], [0.012, 1.799, 21.503], [-0.022, 1.776, 23.381], [1.544, 0.883, 24.063], [1.51, 0.885, 20.811], [-1.546, 4.477, 16.234], [-1.549, 4.476, 18.191], [0.01, 3.567, 18.849], [-0.01, 3.55, 15.537], [-1.55, 4.478, 21.43], [-1.547, 4.479, 23.317], [-0.007, 3.583, 24.049], [0.006, 3.574, 20.838], [3.1, 1.792, 16.178], [3.017, 1.841, 18.108], [4.665, 0.903, 18.903], [4.691, 0.913, 15.501], [3.082, 1.798, 21.51], [3.129, 1.772, 23.446], [4.665, 0.891, 24.044], [4.686, 0.876, 20.996], [1.548, 4.472, 16.181], [1.547, 4.38, 18.104], [3.09, 3.58, 18.851], [3.115, 3.591, 15.528], [1.547, 4.461, 21.501], [1.55, 4.505, 23.386], [3.112, 3.593, 24.05], [3.092, 3.617, 20.822], [0.005, 1.795, 26.62], [0.084, 1.845, 28.489], [1.539, 0.912, 29.288], [1.517, 0.9, 26.0], [-1.546, 4.477, 26.685], [-1.549, 4.476, 28.642], [0.01, 3.567, 29.3], [-0.01, 3.55, 25.988], [3.1, 1.792, 26.629], [3.017, 1.841, 28.559], [4.665, 0.903, 29.354], [4.691, 0.913, 25.952], [1.548, 4.472, 26.632], [1.547, 4.38, 28.555], [3.09, 3.58, 29.302], [3.115, 3.591, 25.979]]}, "superlattice_after_relaxing": {"cell_A": [[6.204, 0.0, 0.0], [-3.102, 5.373, 0.0], [0.0, 0.0, 30.587]], "symbols": ["Al", "N", "Al", "N", "Al", "N", "Al", "N", "Al", "N", "Al", "N", "Al", "N", "Al", "N", "Al", "N", "Al", "N", "Al", "N", "Al", "N", "Al", "N", "Al", "N", "Al", "N", "Al", "N", "Al", "N", "Al", "N", "Al", "N", "Al", "N", "Al", "N", "Al", "N", "Al", "N", "Al", "N", "Al", "N", "Ga", "N", "Al", "N", "Ga", "N", "Ga", "N", "Ga", "N", "Al", "N", "Ga", "N", "Ga", "N", "In", "N", "Ga", "N", "Al", "N", "Ga", "N", "Ga", "N", "Al", "N", "Ga", "N", "Al", "N", "Ga", "N", "Ga", "N", "Ga", "N", "Ga", "N", "In", "N", "Ga", "N", "Ga", "N"], "positions_A": [[0.016, 1.799, 1.284], [0.012, 1.797, 3.161], [1.551, 0.892, 3.753], [1.548, 0.902, 0.632], [-0.003, 1.79, 6.22], [-0.001, 1.791, 8.103], [1.551, 0.898, 8.701], [1.551, 0.892, 5.632], [-0.001, 1.791, 11.178], [-0.002, 1.791, 13.059], [1.548, 0.893, 13.655], [1.551, 0.898, 10.582], [-1.551, 4.477, 1.226], [-1.55, 4.478, 3.125], [-0.003, 3.584, 3.753], [0.004, 3.575, 0.634], [-1.551, 4.477, 6.232], [-1.552, 4.478, 8.112], [0.001, 3.582, 8.701], [-0.003, 3.584, 5.632], [-1.551, 4.479, 11.175], [-1.55, 4.48, 13.054], [-0.005, 3.582, 13.652], [0.001, 3.582, 10.583], [3.084, 1.799, 1.278], [3.09, 1.797, 3.158], [4.652, 0.895, 3.726], [4.654, 0.895, 0.819], [3.104, 1.79, 6.22], [3.102, 1.792, 8.103], [4.653, 0.896, 8.7], [4.653, 0.895, 5.616], [3.102, 1.79, 11.182], [3.102, 1.789, 13.066], [4.655, 0.898, 13.67], [4.652, 0.896, 10.582], [1.55, 4.457, 1.278], [1.55, 4.464, 3.158], [3.105, 3.583, 3.75], [3.097, 3.578, 0.639], [1.551, 4.48, 6.22], [1.551, 4.478, 8.103], [3.1, 3.582, 8.703], [3.105, 3.584, 5.63], [1.549, 4.48, 11.182], [1.548, 4.481, 13.066], [3.105, 3.585, 13.645], [3.1, 3.582, 10.586], [0.012, 1.801, 16.175], [0.089, 1.848, 18.045], [1.539, 0.91, 18.829], [1.516, 0.906, 15.536], [0.011, 1.799, 21.482], [-0.022, 1.775, 23.364], [1.545, 0.883, 24.029], [1.51, 0.884, 20.808], [-1.55, 4.478, 16.217], [-1.55, 4.477, 18.185], [0.008, 3.57, 18.84], [-0.01, 3.549, 15.532], [-1.55, 4.477, 21.412], [-1.546, 4.478, 23.302], [-0.005, 3.582, 24.018], [0.005, 3.574, 20.834], [3.087, 1.798, 16.189], [3.013, 1.844, 18.119], [4.667, 0.904, 18.884], [4.685, 0.917, 15.562], [3.083, 1.797, 21.486], [3.13, 1.771, 23.427], [4.666, 0.891, 24.01], [4.687, 0.876, 20.985], [1.547, 4.464, 16.184], [1.547, 4.378, 18.11], [3.091, 3.583, 18.845], [3.11, 3.588, 15.517], [1.547, 4.462, 21.481], [1.55, 4.505, 23.369], [3.112, 3.592, 24.016], [3.093, 3.619, 20.82], [0.007, 1.793, 26.579], [0.087, 1.841, 28.452], [1.545, 0.91, 29.236], [1.518, 0.9, 25.969], [-1.546, 4.477, 26.639], [-1.549, 4.476, 28.6], [0.01, 3.567, 29.239], [-0.008, 3.548, 25.962], [3.101, 1.79, 26.58], [3.019, 1.839, 28.512], [4.665, 0.902, 29.299], [4.694, 0.912, 25.922], [1.551, 4.472, 26.587], [1.552, 4.379, 28.516], [3.095, 3.575, 29.248], [3.116, 3.591, 25.948]]}, "run_times": ["r²SCAN+rVV10 relaxation of a strained layer in VASP, 2 runs (4 to 32 atoms): 98 to 1,408 s each on 16 vCPUs (Intel Xeon).", "r²SCAN and HSE06 levels of a strained layer in VASP, 2 runs (4 to 32 atoms): 66 to 2,171 s each on 16 vCPUs (AMD EPYC, Intel Xeon).", "r²SCAN levels of a strained layer, without and with spin–orbit coupling, in VASP, 2 runs (4 to 32 atoms): 37 to 1,225 s each on 16 vCPUs (AMD EPYC, Intel Xeon).", "r²SCAN relaxation of the superlattice in VASP, 2 runs (96 atoms): 1,623 to 2,502 s each on 60 vCPUs (AMD EPYC)."]}